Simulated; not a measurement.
{"formula": "Gd2Ge2O7", "space_group": "P1", "property": "electric field gradients and quadrupole couplings", "method": {"name": "r²SCAN", "program": "dft", "known_error": "In our tests on 74 crystals, none a known magnet or with a U, 83 quadrupole couplings lay typically 10% from the measured ones, but small ones can be far off, and in four salts with nearly degenerate d orbitals Fe's Mössbauer splittings were mostly 1.6 to 3 times too large."}, "notes": ["The gradients are for atoms at rest. Vzz is the tensor's principal value of largest size. A coupling is the size of eQVzz/h, for the isotope's tabulated quadrupole moment Q (Stone, IAEA, INDC(NDS)-0833, 2021). A site's number counts its element's sites in the structure's order.", "Spin–orbit coupling is left out, which can move the gradients at and beside Gd. In our tests it moved some heavy elements' by next to nothing, and Bi's in Bi₂Se₃ by over half.", "The gradients are those of the magnetic state, whose order, uneven filling of the orbitals or slight distortion can give a site a gradient or an asymmetry that the structure's symmetry forbids. Where it makes a site's atoms differ, the largest is given. An NQR line leaves out the hyperfine field of that order, which would split it.", "The remaining notes are on the crystal's structure and ground state.", "A real form can lie above another if it is made at high pressure or temperature. DFT can also misrank two forms, as r²SCAN puts rutile above anatase, and hcp Co above bcc.", "The gap in r²SCAN is typically 20 to 30% too narrow, by our tests.", "r²SCAN can choose the wrong magnetic order, or give one to a crystal that really has none."], "caution": "Some of these results are doubtful; see the notes after them.", "structure": {"cell": {"a": 6.802, "b": 6.856, "c": 18.478, "alpha": 88.43, "beta": 86.07, "gamma": 88.3}, "sites": [["Gd", "1a", 0, 0, 0], ["Gd", "1a", 0.0279, 0.3352, 0.3215], ["Gd", "1a", 0.1234, 0.2576, 0.82], ["Gd", "1a", 0.3012, 0.7467, 0.5108], ["Gd", "1a", 0.4003, 0.3526, 0.6492], ["Gd", "1a", 0.4252, 0.4374, 0.1737], ["Gd", "1a", 0.5026, 0.0146, 0.3043], ["Gd", "1a", 0.7007, 0.5254, 0.0014], ["Gd", "1a", 0.8077, 0.4798, 0.498], ["Gd", "1a", 0.8227, 0.7858, 0.8211], ["Gd", "1a", 0.9035, 0.0914, 0.6496], ["Gd", "1a", 0.9176, 0.6962, 0.1696], ["Ge", "1a", 0.0222, 0.8426, 0.3565], ["Ge", "1a", 0.2058, 0.4997, 0.9945], ["Ge", "1a", 0.2726, 0.7465, 0.8515], ["Ge", "1a", 0.2874, 0.2404, 0.4919], ["Ge", "1a", 0.3976, 0.8857, 0.699], ["Ge", "1a", 0.4238, 0.899, 0.121], ["Ge", "1a", 0.5408, 0.5456, 0.3321], ["Ge", "1a", 0.5506, 0.0376, 0.9693], ["Ge", "1a", 0.6179, 0.2854, 0.8274], ["Ge", "1a", 0.7014, 0.984, 0.4698], ["Ge", "1a", 0.8944, 0.2271, 0.1683], ["Ge", "1a", 0.93, 0.555, 0.6562], ["O", "1a", 0.0062, 0.6707, 0.2906], ["O", "1a", 0.0142, 0.6579, 0.0283], ["O", "1a", 0.0472, 0.5868, 0.5706], ["O", "1a", 0.0267, 0.7622, 0.446], ["O", "1a", 0.0654, 0.3698, 0.6999], ["O", "1a", 0.0866, 0.313, 0.9545], ["O", "1a", 0.1021, 0.595, 0.8197], ["O", "1a", 0.1061, 0.338, 0.4399], ["O", "1a", 0.0875, 0.3796, 0.1907], ["O", "1a", 0.1087, 0.9389, 0.88], ["O", "1a", 0.1699, 0.0299, 0.322], ["O", "1a", 0.1815, 0.017, 0.7271], ["O", "1a", 0.21, 0.1032, 0.5705], ["O", "1a", 0.2567, 0.7288, 0.1549], ["O", "1a", 0.3475, 0.9836, 0.0307], ["O", "1a", 0.3652, 0.6336, 0.9298], ["O", "1a", 0.3614, 0.6921, 0.6446], ["O", "1a", 0.3923, 0.3588, 0.3009], ["O", "1a", 0.4111, 0.7256, 0.381], ["O", "1a", 0.3907, 0.4289, 0.05], ["O", "1a", 0.4333, 0.3574, 0.7719], ["O", "1a", 0.4356, 0.4258, 0.5216], ["O", "1a", 0.4571, 0.1515, 0.8916], ["O", "1a", 0.4753, 0.8028, 0.7902], ["O", "1a", 0.454, 0.0886, 0.1786], ["O", "1a", 0.4528, 0.0725, 0.4443], ["O", "1a", 0.5666, 0.0553, 0.6652], ["O", "1a", 0.6101, 0.6726, 0.2482], ["O", "1a", 0.6373, 0.7679, 0.5137], ["O", "1a", 0.6419, 0.7704, 0.0934], ["O", "1a", 0.7201, 0.1893, 1.0016], ["O", "1a", 0.7315, 0.4396, 0.3803], ["O", "1a", 0.7143, 0.8452, 0.9411], ["O", "1a", 0.7347, 0.4093, 0.6327], ["O", "1a", 0.7359, 0.4723, 0.8676], ["O", "1a", 0.7564, 0.4102, 0.1238], ["O", "1a", 0.7874, 0.1762, 0.2544], ["O", "1a", 0.7849, 0.9775, 0.3761], ["O", "1a", 0.8032, 0.1419, 0.526], ["O", "1a", 0.8082, 0.1264, 0.7936], ["O", "1a", 0.8567, 0.769, 0.6984], ["O", "1a", 0.971, 0.0194, 0.1221]], "relaxed_in": "r²SCAN", "starting_structure": "a measured one from the Crystallography Open Database"}, "values": {"sites": {"Gd1": {"Vzz_1e21_V_per_m2": 14.2, "asymmetry": 0.29, "isotope": "155Gd", "quadrupole_coupling_size_MHz": 438, "highest_NQR_line_MHz": 222}, "Gd2": {"Vzz_1e21_V_per_m2": 13.5, "asymmetry": 0.89, "isotope": "155Gd", "quadrupole_coupling_size_MHz": 416, "highest_NQR_line_MHz": 234}, "Gd3": {"Vzz_1e21_V_per_m2": 17.1, "asymmetry": 0.98, "isotope": "155Gd", "quadrupole_coupling_size_MHz": 525, "highest_NQR_line_MHz": 302}, "Gd4": {"Vzz_1e21_V_per_m2": -25.4, "asymmetry": 0.98, "isotope": "155Gd", "quadrupole_coupling_size_MHz": 781, "highest_NQR_line_MHz": 449}, "Gd5": {"Vzz_1e21_V_per_m2": 9.53, "asymmetry": 0.33, "isotope": "155Gd", "quadrupole_coupling_size_MHz": 293, "highest_NQR_line_MHz": 149}, "Gd6": {"Vzz_1e21_V_per_m2": 6.32, "asymmetry": 0.39, "isotope": "155Gd", "quadrupole_coupling_size_MHz": 194, "highest_NQR_line_MHz": 99.4}, "Gd7": {"Vzz_1e21_V_per_m2": 23.0, "asymmetry": 0.49, "isotope": "155Gd", "quadrupole_coupling_size_MHz": 705, "highest_NQR_line_MHz": 366}, "Gd8": {"Vzz_1e21_V_per_m2": -17.4, "asymmetry": 0.9, "isotope": "155Gd", "quadrupole_coupling_size_MHz": 534, "highest_NQR_line_MHz": 301}, "Gd9": {"Vzz_1e21_V_per_m2": 12.5, "asymmetry": 0.56, "isotope": "155Gd", "quadrupole_coupling_size_MHz": 384, "highest_NQR_line_MHz": 202}, "Gd10": {"Vzz_1e21_V_per_m2": 14.5, "asymmetry": 0.19, "isotope": "155Gd", "quadrupole_coupling_size_MHz": 446, "highest_NQR_line_MHz": 224}, "Gd11": {"Vzz_1e21_V_per_m2": 19.8, "asymmetry": 0.79, "isotope": "155Gd", "quadrupole_coupling_size_MHz": 607, "highest_NQR_line_MHz": 333}, "Gd12": {"Vzz_1e21_V_per_m2": 19.3, "asymmetry": 0.77, "isotope": "155Gd", "quadrupole_coupling_size_MHz": 593, "highest_NQR_line_MHz": 324}, "Ge1": {"Vzz_1e21_V_per_m2": 14.6, "asymmetry": 0.35, "isotope": "73Ge", "quadrupole_coupling_size_MHz": 69.1, "highest_NQR_line_MHz": 11.4}, "Ge2": {"Vzz_1e21_V_per_m2": 8.75, "asymmetry": 0.7, "isotope": "73Ge", "quadrupole_coupling_size_MHz": 41.5, "highest_NQR_line_MHz": 6.63}, "Ge3": {"Vzz_1e21_V_per_m2": -3.59, "asymmetry": 0.77, "isotope": "73Ge", "quadrupole_coupling_size_MHz": 17.0, "highest_NQR_line_MHz": 2.7}, "Ge4": {"Vzz_1e21_V_per_m2": 6.35, "asymmetry": 0.96, "isotope": "73Ge", "quadrupole_coupling_size_MHz": 30.1, "highest_NQR_line_MHz": 4.62}, "Ge5": {"Vzz_1e21_V_per_m2": 13.2, "asymmetry": 0.41, "isotope": "73Ge", "quadrupole_coupling_size_MHz": 62.4, "highest_NQR_line_MHz": 10.3}, "Ge6": {"Vzz_1e21_V_per_m2": 12.0, "asymmetry": 0.3, "isotope": "73Ge", "quadrupole_coupling_size_MHz": 56.8, "highest_NQR_line_MHz": 9.4}, "Ge7": {"Vzz_1e21_V_per_m2": 5.52, "asymmetry": 0.61, "isotope": "73Ge", "quadrupole_coupling_size_MHz": 26.1, "highest_NQR_line_MHz": 4.22}, "Ge8": {"Vzz_1e21_V_per_m2": -3.22, "asymmetry": 0.84, "isotope": "73Ge", "quadrupole_coupling_size_MHz": 15.2, "highest_NQR_line_MHz": 2.39}, "Ge9": {"Vzz_1e21_V_per_m2": 8.97, "asymmetry": 0.64, "isotope": "73Ge", "quadrupole_coupling_size_MHz": 42.5, "highest_NQR_line_MHz": 6.85}, "Ge10": {"Vzz_1e21_V_per_m2": 14.2, "asymmetry": 0.43, "isotope": "73Ge", "quadrupole_coupling_size_MHz": 67.5, "highest_NQR_line_MHz": 11.1}, "Ge11": {"Vzz_1e21_V_per_m2": 6.42, "asymmetry": 0.35, "isotope": "73Ge", "quadrupole_coupling_size_MHz": 30.4, "highest_NQR_line_MHz": 5.02}, "Ge12": {"Vzz_1e21_V_per_m2": 5.15, "asymmetry": 0.97, "isotope": "73Ge", "quadrupole_coupling_size_MHz": 24.4, "highest_NQR_line_MHz": 3.74}, "O1": {"Vzz_1e21_V_per_m2": 9.8, "asymmetry": 0.49, "Vzz_axis": "towards a neighbouring Ge", "isotope": "17O", "quadrupole_coupling_size_MHz": 6.07, "highest_NQR_line_MHz": 1.75}, "O2": {"Vzz_1e21_V_per_m2": 8.38, "asymmetry": 0.17, "Vzz_axis": "towards a neighbouring Ge", "isotope": "17O", "quadrupole_coupling_size_MHz": 5.19, "highest_NQR_line_MHz": 1.55}, "O3": {"Vzz_1e21_V_per_m2": 7.78, "asymmetry": 0.12, "Vzz_axis": "towards a neighbouring Ge", "isotope": "17O", "quadrupole_coupling_size_MHz": 4.82, "highest_NQR_line_MHz": 1.44}, "O4": {"Vzz_1e21_V_per_m2": 8.48, "asymmetry": 0.36, "Vzz_axis": "towards a neighbouring Ge", "isotope": "17O", "quadrupole_coupling_size_MHz": 5.25, "highest_NQR_line_MHz": 1.54}, "O5": {"Vzz_1e21_V_per_m2": 7.57, "asymmetry": 0.08, "Vzz_axis": "towards a neighbouring Ge", "isotope": "17O", "quadrupole_coupling_size_MHz": 4.69, "highest_NQR_line_MHz": 1.4}, "O6": {"Vzz_1e21_V_per_m2": 9.33, "asymmetry": 0.38, "Vzz_axis": "towards a neighbouring Ge", "isotope": "17O", "quadrupole_coupling_size_MHz": 5.78, "highest_NQR_line_MHz": 1.69}, "O7": {"Vzz_1e21_V_per_m2": 8.52, "asymmetry": 0.31, "Vzz_axis": "towards a neighbouring Ge", "isotope": "17O", "quadrupole_coupling_size_MHz": 5.28, "highest_NQR_line_MHz": 1.55}, "O8": {"Vzz_1e21_V_per_m2": 10.3, "asymmetry": 0.22, "Vzz_axis": "towards a neighbouring Ge", "isotope": "17O", "quadrupole_coupling_size_MHz": 6.39, "highest_NQR_line_MHz": 1.9}, "O9": {"Vzz_1e21_V_per_m2": 6.6, "asymmetry": 0.02, "Vzz_axis": "towards a neighbouring Ge", "isotope": "17O", "quadrupole_coupling_size_MHz": 4.09, "highest_NQR_line_MHz": 1.23}, "O10": {"Vzz_1e21_V_per_m2": 8.56, "asymmetry": 0.03, "Vzz_axis": "towards a neighbouring Ge", "isotope": "17O", "quadrupole_coupling_size_MHz": 5.3, "highest_NQR_line_MHz": 1.59}, "O11": {"Vzz_1e21_V_per_m2": 8.92, "asymmetry": 0.1, "Vzz_axis": "towards a neighbouring Ge", "isotope": "17O", "quadrupole_coupling_size_MHz": 5.52, "highest_NQR_line_MHz": 1.65}, "O12": {"Vzz_1e21_V_per_m2": 8.48, "asymmetry": 0.17, "Vzz_axis": "towards a neighbouring Ge", "isotope": "17O", "quadrupole_coupling_size_MHz": 5.25, "highest_NQR_line_MHz": 1.57}, "O13": {"Vzz_1e21_V_per_m2": 8.15, "asymmetry": 0.48, "Vzz_axis": "towards a neighbouring Ge", "isotope": "17O", "quadrupole_coupling_size_MHz": 5.04, "highest_NQR_line_MHz": 1.45}, "O14": {"Vzz_1e21_V_per_m2": 9.5, "asymmetry": 0.23, "Vzz_axis": "towards a neighbouring Ge", "isotope": "17O", "quadrupole_coupling_size_MHz": 5.88, "highest_NQR_line_MHz": 1.75}, "O15": {"Vzz_1e21_V_per_m2": -10.3, "asymmetry": 0.91, "Vzz_axis": "at 89° to its shortest bond (to Ge)", "isotope": "17O", "quadrupole_coupling_size_MHz": 6.37, "highest_NQR_line_MHz": 1.71}, "O16": {"Vzz_1e21_V_per_m2": 9.88, "asymmetry": 0.78, "Vzz_axis": "at 29° to its shortest bond (to Ge)", "isotope": "17O", "quadrupole_coupling_size_MHz": 6.12, "highest_NQR_line_MHz": 1.68}, "O17": {"Vzz_1e21_V_per_m2": 10.1, "asymmetry": 0.35, "Vzz_axis": "towards a neighbouring Ge", "isotope": "17O", "quadrupole_coupling_size_MHz": 6.25, "highest_NQR_line_MHz": 1.83}, "O18": {"Vzz_1e21_V_per_m2": 7.82, "asymmetry": 0.14, "Vzz_axis": "towards a neighbouring Ge", "isotope": "17O", "quadrupole_coupling_size_MHz": 4.84, "highest_NQR_line_MHz": 1.45}, "O19": {"Vzz_1e21_V_per_m2": 8.43, "asymmetry": 0.35, "Vzz_axis": "towards a neighbouring Ge", "isotope": "17O", "quadrupole_coupling_size_MHz": 5.22, "highest_NQR_line_MHz": 1.53}, "O20": {"Vzz_1e21_V_per_m2": 9.43, "asymmetry": 0.23, "Vzz_axis": "towards a neighbouring Ge", "isotope": "17O", "quadrupole_coupling_size_MHz": 5.84, "highest_NQR_line_MHz": 1.73}, "O21": {"Vzz_1e21_V_per_m2": 9.3, "asymmetry": 0.23, "Vzz_axis": "towards a neighbouring Ge", "isotope": "17O", "quadrupole_coupling_size_MHz": 5.76, "highest_NQR_line_MHz": 1.71}, "O22": {"Vzz_1e21_V_per_m2": 7.95, "asymmetry": 0.06, "Vzz_axis": "towards a neighbouring Ge", "isotope": "17O", "quadrupole_coupling_size_MHz": 4.92, "highest_NQR_line_MHz": 1.48}, "O23": {"Vzz_1e21_V_per_m2": 9.76, "asymmetry": 0.82, "Vzz_axis": "at 29° to its shortest bond (to Ge)", "isotope": "17O", "quadrupole_coupling_size_MHz": 6.04, "highest_NQR_line_MHz": 1.65}, "O24": {"Vzz_1e21_V_per_m2": -10.3, "asymmetry": 0.93, "Vzz_axis": "at 89° to its shortest bond (to Ge)", "isotope": "17O", "quadrupole_coupling_size_MHz": 6.37, "highest_NQR_line_MHz": 1.7}, "O25": {"Vzz_1e21_V_per_m2": 9.86, "asymmetry": 0.35, "Vzz_axis": "towards a neighbouring Ge", "isotope": "17O", "quadrupole_coupling_size_MHz": 6.1, "highest_NQR_line_MHz": 1.79}, "O26": {"Vzz_1e21_V_per_m2": 9.47, "asymmetry": 0.47, "Vzz_axis": "at 27° to its shortest bond (to Ge)", "isotope": "17O", "quadrupole_coupling_size_MHz": 5.86, "highest_NQR_line_MHz": 1.69}, "O27": {"Vzz_1e21_V_per_m2": 9.56, "asymmetry": 0.2, "Vzz_axis": "towards a neighbouring Ge", "isotope": "17O", "quadrupole_coupling_size_MHz": 5.92, "highest_NQR_line_MHz": 1.76}, "O28": {"Vzz_1e21_V_per_m2": 7.41, "asymmetry": 0.42, "Vzz_axis": "towards a neighbouring Ge", "isotope": "17O", "quadrupole_coupling_size_MHz": 4.59, "highest_NQR_line_MHz": 1.33}, "O29": {"Vzz_1e21_V_per_m2": 9.01, "asymmetry": 0.12, "Vzz_axis": "towards a neighbouring Ge", "isotope": "17O", "quadrupole_coupling_size_MHz": 5.57, "highest_NQR_line_MHz": 1.67}, "O30": {"Vzz_1e21_V_per_m2": 8.59, "asymmetry": 0.14, "Vzz_axis": "towards a neighbouring Ge", "isotope": "17O", "quadrupole_coupling_size_MHz": 5.32, "highest_NQR_line_MHz": 1.59}, "O31": {"Vzz_1e21_V_per_m2": 8.44, "asymmetry": 0.29, "Vzz_axis": "towards a neighbouring Ge", "isotope": "17O", "quadrupole_coupling_size_MHz": 5.23, "highest_NQR_line_MHz": 1.54}, "O32": {"Vzz_1e21_V_per_m2": 9.41, "asymmetry": 0.1, "Vzz_axis": "towards a neighbouring Ge", "isotope": "17O", "quadrupole_coupling_size_MHz": 5.82, "highest_NQR_line_MHz": 1.74}, "O33": {"Vzz_1e21_V_per_m2": 8.65, "asymmetry": 0.03, "Vzz_axis": "towards a neighbouring Ge", "isotope": "17O", "quadrupole_coupling_size_MHz": 5.36, "highest_NQR_line_MHz": 1.61}, "O34": {"Vzz_1e21_V_per_m2": 6.54, "asymmetry": 0.09, "Vzz_axis": "towards a neighbouring Ge", "isotope": "17O", "quadrupole_coupling_size_MHz": 4.05, "highest_NQR_line_MHz": 1.21}, "O35": {"Vzz_1e21_V_per_m2": 9.33, "asymmetry": 0.4, "Vzz_axis": "towards a neighbouring Ge", "isotope": "17O", "quadrupole_coupling_size_MHz": 5.77, "highest_NQR_line_MHz": 1.68}, "O36": {"Vzz_1e21_V_per_m2": 7.84, "asymmetry": 0.14, "Vzz_axis": "towards a neighbouring Ge", "isotope": "17O", "quadrupole_coupling_size_MHz": 4.85, "highest_NQR_line_MHz": 1.45}, "O37": {"Vzz_1e21_V_per_m2": 7.8, "asymmetry": 0.16, "Vzz_axis": "towards a neighbouring Ge", "isotope": "17O", "quadrupole_coupling_size_MHz": 4.83, "highest_NQR_line_MHz": 1.44}, "O38": {"Vzz_1e21_V_per_m2": 9.29, "asymmetry": 0.6, "Vzz_axis": "at 21° to its shortest bond (to Ge)", "isotope": "17O", "quadrupole_coupling_size_MHz": 5.75, "highest_NQR_line_MHz": 1.63}, "O39": {"Vzz_1e21_V_per_m2": 10.6, "asymmetry": 0.37, "Vzz_axis": "towards a neighbouring Ge", "isotope": "17O", "quadrupole_coupling_size_MHz": 6.55, "highest_NQR_line_MHz": 1.91}, "O40": {"Vzz_1e21_V_per_m2": 8.42, "asymmetry": 0.17, "Vzz_axis": "towards a neighbouring Ge", "isotope": "17O", "quadrupole_coupling_size_MHz": 5.21, "highest_NQR_line_MHz": 1.56}, "O41": {"Vzz_1e21_V_per_m2": 9.64, "asymmetry": 0.39, "Vzz_axis": "towards a neighbouring Ge", "isotope": "17O", "quadrupole_coupling_size_MHz": 5.97, "highest_NQR_line_MHz": 1.74}, "O42": {"Vzz_1e21_V_per_m2": 9.38, "asymmetry": 0.34, "Vzz_axis": "towards a neighbouring Ge", "isotope": "17O", "quadrupole_coupling_size_MHz": 5.8, "highest_NQR_line_MHz": 1.7}}}, "ground_state": {"method": "r²SCAN", "program": "dft", "energy_above_hull_meV_per_atom": 8, "magnetic_order": "ferrimagnetic", "kind_of_order_is_decided_in_this_method": false}, "notes_on_the_results": {"notes": ["By Löwdin's projections, O15's p orbital along the axis of Vzz holds 1.84 electrons, and the two across it 1.60 each on average; O39's p orbital along the axis of Vzz holds 1.51 electrons, and the two across it 1.76 each on average; O8's p orbital along the axis of Vzz holds 1.52 electrons, and the two across it 1.76 each on average. These counts move charge from anions to cations, so they compare only between sites with like neighbours, and to about 0.03 electron. In our tests such counts followed large changes of a gradient, but not always those of about 10%.", "The gradient at Gd1, Gd2, Gd3, Gd4, Gd5, Gd6, Gd7, Gd8, Gd9, Gd10, Gd11 and Gd12 is less sure than the known error says: in our tests on three metals, Gd's was 0.4 to 1.6 times the measured one.", "Where the asymmetry is near 1, Vzz's sign and axis say little.", "The remaining notes are on the crystal's structure and ground state.", "The crystal lies 8 meV per atom above another structure of this formula, one from OQMD in space group P4_12_12.", "The magnetic order is undecided, since the lowest states are too close to rank with confidence. Its opposed Gd moments are equal, as in an antiferromagnet, and it counts as ferrimagnetic only because no symmetry relates their sites."]}, "run_times": {"this_property": ["r²SCAN single point with electric field gradients (66 atoms, 64 k-points, spin-polarised): 19 min on 16 vCPUs (AMD EPYC).", "r²SCAN single point (66 atoms, 64 k-points, spin-polarised): 24 min on 16 vCPUs (AMD EPYC).", "Together these used 12 vCPU-hours."]}}